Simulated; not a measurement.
{"formula": "YZrTe4", "space_group": "P2/m", "property": "orbital make-up of the electronic states", "method": {"name": "r²SCAN+rVV10, with Löwdin's projections of the states", "program": "our DFT code", "known_error": "In our tests on 61 crystals, our DFT code and VASP agreed within 0.05 eV on a centre and 1 point on a share nine times in ten, but another choice of orbitals often changes a share by 10 to 60% of itself, and typically moves a centre by 0.1 eV, or by 0.3 for an early metal's d and 0.7 for a metal's p."}, "notes": ["Our DFT code projects the states on free atoms' orbitals, made orthogonal by Löwdin's method, and our own script averages over energy, so counts and shares are approximate.", "A shell's centre is the mean energy of the middle 80% of its filled states, over all its element's atoms, and its marks are the means around their 10% and 90% points. Its count includes its share of the bonds, so a formally empty shell has one too.", "Energies are from the Fermi level, and states are counted down to −17 eV. A shell may have gaps between its marks, so its centre is a mean and needn't be a level. Weight in a distant band can pull a mark far out, and the centre too.", "Densities of states are of both spins, and are converged to about 5%, except beside narrow peaks and in dips. Those at the Fermi level are averaged over about 0.1 eV, so beside a steep edge they take in its tail.", "The rest of the states lies in shells that aren't named, such as most elements' outer s, or in no orbital, as between the atoms. Most metals' empty p shells aren't projected on, so their neighbours' counts and shares take in part of that weight.", "The d shell of Y is wide enough to take in part of the neighbours' states, so its weight in the filled states and at the Fermi level can be too high.", "These states are calculated without spin–orbit coupling, which would split Te 5p."], "values": {"filled_shells": {"Y 4d": {"electrons_per_atom": 2.0, "centre_eV": null, "lower_mark_eV": null, "upper_mark_eV": -0.6}, "Zr 4d": {"electrons_per_atom": 2.8, "centre_eV": null, "lower_mark_eV": null, "upper_mark_eV": -0.8}, "Te 5s": {"electrons_per_atom": 1.8, "centre_eV": -10.3, "lower_mark_eV": -10.9, "upper_mark_eV": -8.3}, "Te 5p": {"electrons_per_atom": 4.4, "centre_eV": -1.83, "lower_mark_eV": -3.3, "upper_mark_eV": -0.5}}, "states_at_the_fermi_level_per_eV_per_atom": 0.41, "mean_states_per_eV_per_atom_in_ranges_from_the_fermi_level": {"−1.5 to 0 eV": 1.04, "−0.3 to 0 eV": 0.55, "0 to 0.3 eV": 0.34, "0 to 1.5 eV": 0.2}, "shares_at_the_fermi_level_percent": {"Te 5p": 83, "Zr 4d": 8, "Y 4d": 6, "Te 5s": 1, "the rest": 2}, "states_at_the_fermi_level_per_eV_per_atom_of_its_element": {"Y 4d": 0.16, "Zr 4d": 0.18, "Te 5s": 0.006, "Te 5p": 0.51}}, "structure": {"cell": {"a": 6.653, "b": 4.089, "c": 7.203, "beta": 90.23}, "sites": [["Y", "1a", 0, 0, 0], ["Zr", "1f", 0, 0.5, 0.5], ["Te", "2m", 0.2634, 0, 0.3462], ["Te", "2n", 0.2707, 0.5, 0.8169]], "relaxed_in": "r²SCAN+rVV10", "starting_structure": "a calculated one from the Alexandria database"}, "ground_state": {"method": "r²SCAN+rVV10", "program": "our DFT code", "energy_above_hull_meV_per_atom": 109, "magnetic_order": "none"}, "notes_on_the_results": {"notes": ["Part of Y 4d lies far down, among the s bands, which pull its lower mark down to −8.8 eV, and can pull its centre too, which comes out at −2.27 eV, so neither is given as a value.", "Part of Zr 4d lies far down, among the s bands, which pull its lower mark down to −6.7 eV, and can pull its centre too, which comes out at −2.14 eV, so neither is given as a value.", "Within 1.5 eV of the Fermi level the density of states, per eV and atom and averaged over about 0.1 eV, is highest (1.47) at −1.10 eV. It stays above half of that from −2.28 to −0.28 eV, which reaches beyond those 1.5 eV. Within 1.5 eV of the Fermi level it is lowest (0.008) at +0.90 eV."]}, "run_times": {"this_property": ["Our DFT code, r²SCAN+rVV10 single point with density of states (6 atoms, 270 k-points, 1,440-point k-mesh for the density of states): 25 s on 16 vCPUs (AMD EPYC)."]}}